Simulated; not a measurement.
{"formula": "Ca3Ga4O9", "space_group": "Cmm2", "property": "piezoelectric response", "method": {"name": "r²SCAN, from the Berry phases and stresses of strained cells, the Born charges and the vibrations at Γ, at 0 K", "program": "dft", "known_error": "In our tests of r²SCAN on three crystals like wurtzite, d₃₃ was 2 to 20% from the measured one, and a soft crystal's coefficients, or those whose electrons' and atoms' parts largely cancel, can be much further off."}, "notes": ["The coefficients are the independent ones of one domain, in Voigt's notation, with x along a and y in the plane of a and b. e is for a held strain, and d for a free crystal.", "The remaining notes are on the crystal's structure and ground state.", "The gap in r²SCAN is typically 20 to 30% too narrow, by our tests."], "caution": "Some of these results are doubtful; see the notes after them.", "structure": {"cell": {"a": 14.347, "b": 16.776, "c": 5.308}, "sites": [["Ca", "2a", 0, 0, 0], ["Ca", "4d", 0.2401, 0, 0.0519], ["Ca", "4e", 0, 0.4022, 0.0957], ["Ca", "8f", 0.1295, 0.2097, 0.0382], ["Ga", "4d", 0.3878, 0, 0.612], ["Ga", "4e", 0, 0.2624, 0.5321], ["Ga", "8f", 0.1088, 0.0941, 0.5149], ["Ga", "8f", 0.2005, 0.3346, 0.565], ["O", "2b", 0, 0.5, 0.7801], ["O", "4c", 0.25, 0.25, 0.7611], ["O", "4d", 0.1021, 0, 0.343], ["O", "4d", 0.3914, 0, 0.2727], ["O", "4e", 0, 0.1543, 0.4039], ["O", "4e", 0, 0.2718, 0.8691], ["O", "8f", 0.1006, 0.3048, 0.3646], ["O", "8f", 0.1133, 0.0899, 0.8506], ["O", "8f", 0.1697, 0.4149, 0.7782], ["O", "8f", 0.207, 0.1393, 0.3413]], "relaxed_in": "r²SCAN", "starting_structure": "a measured one from the Crystallography Open Database"}, "values": {"largest_longitudinal_e_C_per_m2": 0.33, "largest_longitudinal_d_pC_per_N": 3.5, "largest_shear_d_pC_per_N": 8.6, "size_of_hydrostatic_d_pC_per_N": 1.4, "largest_longitudinal_g_mV_m_per_N": 38.3, "largest_thickness_coupling_k2_percent": 0.8, "largest_shear_thickness_coupling_k2_percent": 2.9, "largest_clamped_film_e31f_C_per_m2": 0.41, "largest_harvesting_figure_GPa": 1.8, "e_C_per_m2": {"e15": -0.1, "e24": -0.33, "e31": -0.27, "e32": -0.18, "e33": -0.01}, "d_pC_per_N": {"d15": -3.0, "d24": -8.6, "d31": -1.4, "d32": -0.7, "d33": 0.6}, "elastic_constants_GPa": {"C11": 191, "C12": 77.3, "C13": 61.7, "C22": 163, "C23": 60.3, "C33": 184, "C44": 38.8, "C55": 31.6, "C66": 41.9}}, "ground_state": {"method": "r²SCAN", "program": "dft", "energy_above_hull_meV_per_atom": 0, "magnetic_order": "none"}, "notes_on_the_results": {"notes": ["The longitudinal e is largest in size along (x, y, z) = (0.00, 0.81, 0.58), at −0.33 C/m². Of that, +0.01 comes from the electrons with the atoms held, and −0.34 from the atoms' shifts.", "A plate's most nearly longitudinal thickness vibration has a coupling k² of up to 0.8%, with the plate's normal along (x, y, z) = (0.00, 0.80, 0.60). Along it, the static permittivity with the cell held is 9.9, and the stiffness against stretching is 154 GPa. A shear thickness vibration's k² is up to 2.9%, with the normal along b.", "In a film that its substrate holds in the plane, the transverse coefficient e₃₁,f, which is the charge on its faces for a stretch in the plane, is up to 0.41 C/m² in size, with the film's normal along (x, y, z) = (0.00, 0.88, 0.48). The harvesting figure e₃₁,f²/ε is up to 1.8 GPa, with the normal along (x, y, z) = (0.00, 0.87, 0.49), where the film's relative permittivity is 10.3.", "In size, the largest longitudinal d is 3.5 pC/N, along (x, y, z) = (0.00, 0.83, 0.56). The largest voltage coefficient g of a plate with electrodes on its faces, which is d over the free crystal's permittivity, both along its normal, is 38.3 mV m/N, along (x, y, z) = (0.00, 0.80, 0.59). The largest shear coefficient of any cut is 8.6 pC/N in size, with the field along b, and the shear in a plane that contains the field. The hydrostatic coefficient, which is the polarisation that an equal pressure on all sides gives, is 1.4 pC/N in size. For a field along the polar axis, in whichever sense gives the larger result, the least of the three principal strain coefficients is −0.6 pC/N. That is no further from zero than its error of 0.8 pC/N, so its sign isn't settled."]}, "run_times": {"this_property": ["r²SCAN DFPT Γ-point phonons, permittivity and Born charges with their ground state (48 atoms, 16 k-points, 128-point k-mesh for the field's response in a reduced basis): 90 min on 16 vCPUs (Intel Xeon).", "r²SCAN single point with Berry-phase polarisation, 7 runs (48 atoms, 45 k-points): 86 s to 3.4 min each on 16 vCPUs (AMD EPYC), summing to 16 min.", "Together these used 28 vCPU-hours."]}}